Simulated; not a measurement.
{"material": "Nb₃Pb on H-terminated diamond(110)", "family": "contacts to diamond", "design": {"semiconductor": "diamond", "face": "(110)", "contact": "Nb3Pb", "termination": "H"}, "name": "Nb₃Pb on H-terminated diamond(110)", "semiconductor": "diamond", "semiconductor_face": "(110)", "contact": "Nb3Pb", "contact_structure": "relaxed from COD 1523834", "contact_space_group": "Pm-3n", "spin": "none, so any magnetic order is left out", "terminating_element": "H", "segregated_element": null, "method": "Periodic cells of alternating semiconductor and contact, each with two interfaces and its own orientation of the contact, which takes the strain. The learned potential PET-MAD chose each cell's endings and arrangement. Our DFT code then relaxed all but the semiconductor's middle in r²SCAN (PAW, 480 eV). A barrier joins r²SCAN's Fermi level to the bulk's HSE06 band edges through the electrostatic potential in that middle, with spin–orbit coupling in the valence edge. It and the interface energy are means of the cell's two interfaces. The interface energy is against the bulk semiconductor and the strained contact, whose strain energy is the learned potential's, at the chemical potentials given, which are in the middle of any range that is left free, and against the pure element for any added atoms. That with no reservoir has each cell at the potentials that favour it least, of those that the two crystals allow. A relaxation has settled once its forces are under 0.12 eV/Å and the next step promises under 0.03 eV, or once they are under 0.35 eV/Å and two steps have gained under 0.03 eV.", "check_against_measurements": {"summary": "This method failed its comparison with measurements on such contacts. Against published hole barriers of 38 contacts on bare or terminated diamond, it was 0.62 eV off (root mean square), and 0.31 eV too high on average. The difference between two contacts or terminations was 0.66 eV off, which ties with the 0.67 eV of predicting none. Compounds and interface energies are unchecked. That comparison came before terminated faces were made to keep their order, and a rerun of most of those cases was no better. The calculated gap is 5.30 eV, against a measured 5.47 (as quoted by Baumann and Nemanich, Journal of Applied Physics 83, 2072, 1998). So these values are this method's, and aren't known to be a real contact's.", "properties": {}}, "notes": ["the interface energy includes the added atoms' binding, against their own gas or crystal, so it can be negative", "every interface is clean and at 0 K; the search lets the outer 3 to 4 Å of each crystal mix, which for a reactive metal can take up most or all of the contact, as that may be only 11 Å thick", "the search is short and can miss the lowest arrangement, and the barriers have no image lowering or band bending", "the k-mesh is shifted to leave out the zone's centre, so states at a band's very edge aren't sampled; a negative barrier means that the Fermi level lies in the band, and its size is rough", "VASP supplied the band edges' small steps from the k-mesh to the true extrema, and the spin–orbit shift", "each face has one terminating atom for each of its outer atoms, and the search favoured arrangements that keep that layer on it under the contact"], "caution": "Some of these results are doubtful; see the notes after them.", "electron_barrier_eV": 4.9, "hole_barrier_eV": 0.4, "hse06_band_gap_eV": 5.3, "interface_energy_J_per_m2": 0.37, "interface_energy_with_no_reservoir_J_per_m2": 0.37, "values_are": "means over the cells", "cells_without_a_result": 0, "barrier_standard_error_eV": 0.08, "barrier_standard_error_is": "from the 0.14 eV by which such a contact's cells usually scatter", "chemical_potentials_against_the_elements_eV": {"C": 0.0, "Nb": 0.03, "Pb": 0.03}, "cells": [{"contact_face": "(110)", "contact_strains_percent": [-5.9, -5.9], "area_angstrom2": 35.9, "formula": "C104H16Nb18Pb8", "electron_barrier_eV": 4.92, "hole_barrier_eV": 0.38, "interface_energy_J_per_m2": -0.01, "rough_electron_barriers_at_the_semiconductors_upper_and_lower_faces_from_the_field_in_its_middle_eV": [4.85, 4.99], "k_mesh": [6, 4, 1], "largest_force_eV_per_angstrom": 0.128, "relaxation_settled": true, "thickest_mixed_layer_angstrom": 0.0, "contact_atoms": 26, "contact_atoms_over_3.6_angstrom_from_the_semiconductors": 26, "structure_from_the_learned_potential": {"lattice_angstrom": [[5.035, 0.0, 0.0], [0.0, 7.121, 0.0], [0.722, 0.041, 35.562]], "species": ["Nb", "Nb", "Nb", "Nb", "Nb", "Nb", "Pb", "Pb", "H", "H", "H", "H", "H", "H", "H", "H", "C", "C", "C", "C", "C", "C", "C", "C", "C", "C", "C", "C", "C", "C", "C", "C", "C", "C", "C", "C", "C", "C", "C", "C", "C", "C", "C", "C", "C", "C", "C", "C", "C", "C", "C", "C", "C", "C", "C", "C", "C", "C", "C", "C", "C", "C", "C", "C", "C", "C", "C", "C", "C", "C", "C", "C", "C", "C", "C", "C", "C", "C", "C", "C", "C", "C", "C", "C", "C", "C", "C", "C", "C", "C", "C", "C", "C", "C", "C", "C", "C", "C", "C", "C", "C", "C", "C", "C", "C", "C", "C", "C", "C", "C", "C", "C", "C", "C", "C", "C", "C", "C", "C", "C", "H", "H", "H", "H", "H", "H", "H", "H", "Pb", "Pb", "Nb", "Nb", "Nb", "Nb", "Nb", "Nb", "Pb", "Pb", "Nb", "Nb", "Nb", "Nb", "Nb", "Nb", "Pb", "Pb"], "cartesian_positions_angstrom": [[3.368, 0.383, -13.958], [0.849, 2.112, -13.96], [4.63, 4.808, -13.138], [2.111, 4.808, -13.133], [3.37, 2.27, -12.124], [0.858, 0.231, -12.123], [3.375, 6.552, -10.998], [0.851, 3.071, -11.001], [1.256, 4.767, -7.81], [3.776, 4.77, -7.811], [0.002, 3.24, -7.806], [5.031, 6.806, -7.807], [2.518, 6.8, -7.808], [2.518, 3.243, -7.808], [1.258, 1.21, -7.808], [3.779, 1.204, -7.805], [1.257, 5.36, -6.893], [2.517, 2.651, -6.891], [5.035, 2.648, -6.889], [3.775, 5.36, -6.892], [2.516, 6.209, -6.891], [5.033, 6.211, -6.892], [3.775, 1.8, -6.89], [1.259, 1.8, -6.89], [3.776, 4.445, -5.663], [1.259, 4.446, -5.664], [5.036, 0.003, -5.664], [2.517, 7.123, -5.665], [3.775, 0.886, -5.662], [1.26, 0.886, -5.664], [2.517, 3.563, -5.664], [0.0, 3.563, -5.664], [3.775, 5.34, -4.404], [-0.001, 6.232, -4.404], [1.259, 5.34, -4.405], [1.256, 1.779, -4.405], [3.776, 1.779, -4.404], [2.516, 2.671, -4.405], [2.517, 6.234, -4.404], [-0.002, 2.673, -4.403], [0.0, 0.0, -3.147], [3.777, 4.451, -3.147], [0.0, 3.561, -3.147], [3.777, 0.89, -3.147], [2.518, 0.0, -3.147], [1.259, 4.451, -3.147], [2.518, 3.561, -3.147], [1.259, 0.89, -3.147], [1.259, 1.78, -1.888], [0.0, 6.231, -1.888], [1.259, 5.341, -1.888], [0.0, 2.67, -1.888], [3.777, 1.78, -1.888], [2.518, 6.231, -1.888], [3.777, 5.341, -1.888], [2.518, 2.67, -1.888], [2.518, 3.561, -0.629], [1.259, 0.89, -0.629], [2.518, 0.0, -0.629], [1.259, 4.451, -0.629], [0.0, 3.561, -0.629], [3.777, 0.89, -0.629], [0.0, 0.0, -0.629], [3.777, 4.451, -0.629], [3.777, 5.341, 0.629], [2.518, 2.67, 0.629], [3.777, 1.78, 0.629], [2.518, 6.231, 0.629], [1.259, 5.341, 0.629], [0.0, 2.67, 0.629], [1.259, 1.78, 0.629], [0.0, 6.231, 0.629], [0.0, 0.0, 1.888], [3.777, 4.451, 1.888], [0.0, 3.561, 1.888], [3.777, 0.89, 1.888], [2.518, 0.0, 1.888], [1.259, 4.451, 1.888], [2.518, 3.561, 1.888], [1.259, 0.89, 1.888], [1.259, 1.78, 3.147], [0.0, 6.231, 3.147], [1.259, 5.341, 3.147], [0.0, 2.67, 3.147], [3.777, 1.78, 3.147], [2.518, 6.231, 3.147], [3.777, 5.341, 3.147], [2.518, 2.67, 3.147], [2.516, 0.001, 4.403], [-0.002, 3.56, 4.403], [-0.002, 0.0, 4.403], [3.775, 4.45, 4.402], [2.517, 3.559, 4.404], [1.258, 4.45, 4.406], [1.256, 0.889, 4.403], [3.775, 0.889, 4.403], [-0.001, 6.232, 5.66], [-0.002, 2.672, 5.664], [2.514, 6.233, 5.663], [3.775, 5.34, 5.662], [1.256, 5.341, 5.664], [3.774, 1.777, 5.664], [1.258, 1.778, 5.663], [2.516, 2.671, 5.663], [-0.003, 3.568, 6.923], [2.516, 0.004, 6.924], [2.514, 3.567, 6.92], [3.776, 0.884, 6.923], [-0.001, 0.003, 6.921], [1.256, 4.447, 6.922], [1.257, 0.885, 6.921], [3.773, 4.449, 6.924], [-0.004, 2.652, 8.148], [2.517, 2.652, 8.148], [1.257, 5.36, 8.149], [3.775, 1.8, 8.148], [2.516, 6.212, 8.149], [1.256, 1.8, 8.148], [3.774, 5.359, 8.152], [-0.002, 6.212, 8.148], [5.028, 3.25, 9.061], [2.524, 3.244, 9.066], [2.514, 6.816, 9.058], [1.261, 4.758, 9.061], [3.775, 1.201, 9.06], [1.254, 1.21, 9.068], [0.005, 6.816, 9.058], [3.774, 4.764, 9.067], [4.096, 3.109, 12.296], [1.579, 6.598, 12.302], [1.578, 2.312, 13.411], [4.098, 0.269, 13.416], [0.314, 4.85, 14.428], [2.834, 4.85, 14.432], [4.088, 2.156, 15.254], [1.574, 0.425, 15.257], [4.091, 6.634, 16.421], [1.571, 3.066, 16.422], [4.089, 3.915, 17.476], [1.572, 5.786, 17.475], [0.314, 1.29, 18.428], [2.832, 1.29, 18.428], [4.089, 5.786, 19.379], [1.573, 3.915, 19.382], [4.09, 3.065, 20.43], [1.572, 6.634, 20.43]]}, "structure_relaxed_in_r2scan": {"lattice_angstrom": [[5.035, 0.0, 0.0], [0.0, 7.121, 0.0], [0.727, 0.031, 35.458]], "species": ["Nb", "Nb", "Nb", "Nb", "Nb", "Nb", "Pb", "Pb", "H", "H", "H", "H", "H", "H", "H", "H", "C", "C", "C", "C", "C", "C", "C", "C", "C", "C", "C", "C", "C", "C", "C", "C", "C", "C", "C", "C", "C", "C", "C", "C", "C", "C", "C", "C", "C", "C", "C", "C", "C", "C", "C", "C", "C", "C", "C", "C", "C", "C", "C", "C", "C", "C", "C", "C", "C", "C", "C", "C", "C", "C", "C", "C", "C", "C", "C", "C", "C", "C", "C", "C", "C", "C", "C", "C", "C", "C", "C", "C", "C", "C", "C", "C", "C", "C", "C", "C", "C", "C", "C", "C", "C", "C", "C", "C", "C", "C", "C", "C", "C", "C", "C", "C", "C", "C", "C", "C", "C", "C", "C", "C", "H", "H", "H", "H", "H", "H", "H", "H", "Pb", "Pb", "Nb", "Nb", "Nb", "Nb", "Nb", "Nb", "Pb", "Pb", "Nb", "Nb", "Nb", "Nb", "Nb", "Nb", "Pb", "Pb"], "cartesian_positions_angstrom": [[3.365, 0.369, -13.884], [0.844, 2.146, -13.884], [4.624, 4.819, -13.082], [2.106, 4.817, -13.077], [3.364, 2.286, -12.052], [0.854, 0.229, -12.05], [3.371, 6.564, -10.92], [0.847, 3.068, -10.919], [1.258, 4.767, -7.82], [3.777, 4.768, -7.818], [-0.001, 3.243, -7.812], [5.036, 6.806, -7.818], [2.516, 6.806, -7.813], [2.518, 3.242, -7.816], [1.259, 1.204, -7.818], [3.777, 1.205, -7.819], [1.258, 5.358, -6.902], [2.518, 2.65, -6.898], [5.036, 2.649, -6.896], [3.777, 5.36, -6.9], [2.517, 6.211, -6.897], [5.036, 6.213, -6.901], [3.776, 1.796, -6.901], [1.259, 1.796, -6.901], [3.776, 4.449, -5.668], [1.259, 4.449, -5.668], [5.035, 0.004, -5.67], [2.518, 7.126, -5.669], [3.777, 0.888, -5.667], [1.258, 0.887, -5.668], [2.518, 3.565, -5.669], [-0.0, 3.566, -5.67], [3.776, 5.342, -4.406], [-0.0, 6.233, -4.408], [1.259, 5.342, -4.406], [1.258, 1.78, -4.407], [3.777, 1.782, -4.405], [2.517, 2.671, -4.407], [2.517, 6.233, -4.408], [0.0, 2.673, -4.408], [0.0, 0.0, -3.147], [3.777, 4.451, -3.147], [0.0, 3.561, -3.147], [3.777, 0.89, -3.147], [2.518, 0.0, -3.147], [1.259, 4.451, -3.147], [2.518, 3.561, -3.147], [1.259, 0.89, -3.147], [1.259, 1.78, -1.888], [0.0, 6.231, -1.888], [1.259, 5.341, -1.888], [0.0, 2.67, -1.888], [3.777, 1.78, -1.888], [2.518, 6.231, -1.888], [3.777, 5.341, -1.888], [2.518, 2.67, -1.888], [2.518, 3.561, -0.629], [1.259, 0.89, -0.629], [2.518, 0.0, -0.629], [1.259, 4.451, -0.629], [0.0, 3.561, -0.629], [3.777, 0.89, -0.629], [0.0, 0.0, -0.629], [3.777, 4.451, -0.629], [3.777, 5.341, 0.629], [2.518, 2.67, 0.629], [3.777, 1.78, 0.629], [2.518, 6.231, 0.629], [1.259, 5.341, 0.629], [0.0, 2.67, 0.629], [1.259, 1.78, 0.629], [0.0, 6.231, 0.629], [0.0, 0.0, 1.888], [3.777, 4.451, 1.888], [0.0, 3.561, 1.888], [3.777, 0.89, 1.888], [2.518, 0.0, 1.888], [1.259, 4.451, 1.888], [2.518, 3.561, 1.888], [1.259, 0.89, 1.888], [1.259, 1.78, 3.147], [0.0, 6.231, 3.147], [1.259, 5.341, 3.147], [0.0, 2.67, 3.147], [3.777, 1.78, 3.147], [2.518, 6.231, 3.147], [3.777, 5.341, 3.147], [2.518, 2.67, 3.147], [2.518, -0.0, 4.407], [-0.0, 3.561, 4.407], [-0.0, 0.0, 4.407], [3.776, 4.451, 4.407], [2.517, 3.561, 4.407], [1.259, 4.452, 4.408], [1.259, 0.891, 4.407], [3.776, 0.891, 4.408], [-0.0, 6.234, 5.666], [0.0, 2.673, 5.667], [2.518, 6.232, 5.666], [3.777, 5.341, 5.665], [1.258, 5.342, 5.666], [3.776, 1.782, 5.666], [1.258, 1.78, 5.666], [2.517, 2.672, 5.666], [-0.001, 3.566, 6.929], [2.517, 0.004, 6.927], [2.518, 3.564, 6.929], [3.777, 0.888, 6.927], [0.0, 0.004, 6.929], [1.259, 4.448, 6.928], [1.259, 0.888, 6.929], [3.776, 4.45, 6.928], [0.0, 2.652, 8.158], [2.517, 2.651, 8.159], [1.258, 5.358, 8.16], [3.777, 1.8, 8.158], [2.518, 6.211, 8.156], [1.258, 1.798, 8.162], [3.777, 5.359, 8.161], [0.0, 6.213, 8.159], [5.036, 3.247, 9.074], [2.518, 3.244, 9.075], [2.517, 6.806, 9.071], [1.258, 4.764, 9.076], [3.777, 1.208, 9.075], [1.258, 1.207, 9.08], [0.001, 6.807, 9.075], [3.777, 4.767, 9.079], [4.097, 3.1, 12.23], [1.584, 6.592, 12.231], [1.579, 2.314, 13.359], [4.102, 0.26, 13.363], [0.318, 4.847, 14.391], [2.835, 4.849, 14.395], [4.09, 2.176, 15.196], [1.574, 0.4, 15.195], [4.093, 6.652, 16.381], [1.573, 3.045, 16.381], [4.091, 3.922, 17.46], [1.575, 5.776, 17.46], [0.315, 1.288, 18.387], [2.833, 1.288, 18.388], [4.093, 5.776, 19.315], [1.573, 3.922, 19.315], [4.09, 3.046, 20.393], [1.575, 6.652, 20.393]]}}, {"contact_face": "(100)", "contact_strains_percent": [-0.2, -5.9], "area_angstrom2": 53.8, "formula": "C168H24Nb26Pb10", "electron_barrier_eV": 4.87, "hole_barrier_eV": 0.42, "interface_energy_J_per_m2": 0.51, "k_mesh": [4, 4, 1], "largest_force_eV_per_angstrom": 0.263, "relaxation_settled": true, "thickest_mixed_layer_angstrom": 0.0, "contact_atoms": 36, "contact_atoms_over_3.6_angstrom_from_the_semiconductors": 36, "structure_from_the_learned_potential": {"lattice_angstrom": [[0.0, 7.121, 0.0], [-7.553, 0.0, 0.0], [-0.427, 1.79, 35.734]], "species": ["Pb", "Pb", "Nb", "Nb", "Nb", "Nb", "Nb", "Nb", "Nb", "Nb", "Nb", "Nb", "Pb", "Pb", "H", "H", "H", "H", "H", "H", "H", "H", "H", "H", "H", "H", "C", "C", "C", "C", "C", "C", "C", "C", "C", "C", "C", "C", "C", "C", "C", "C", "C", "C", "C", "C", "C", "C", "C", "C", "C", "C", "C", "C", "C", "C", "C", "C", "C", "C", "C", "C", "C", "C", "C", "C", "C", "C", "C", "C", "C", "C", "C", "C", "C", "C", "C", "C", "C", "C", "C", "C", "C", "C", "C", "C", "C", "C", "C", "C", "C", "C", "C", "C", "C", "C", "C", "C", "C", "C", "C", "C", "C", "C", "C", "C", "C", "C", "C", "C", "C", "C", "C", "C", "C", "C", "C", "C", "C", "C", "C", "C", "C", "C", "C", "C", "C", "C", "C", "C", "C", "C", "C", "C", "C", "C", "C", "C", "C", "C", "C", "C", "C", "C", "C", "C", "C", "C", "C", "C", "C", "C", "C", "C", "C", "C", "C", "C", "C", "C", "C", "C", "C", "C", "C", "C", "C", "C", "C", "C", "C", "C", "C", "C", "C", "C", "C", "C", "C", "C", "C", "C", "C", "C", "C", "C", "C", "C", "C", "C", "C", "C", "C", "C", "H", "H", "H", "H", "H", "H", "H", "H", "H", "H", "H", "H", "Pb", "Pb", "Nb", "Nb", "Nb", "Nb", "Pb", "Nb", "Nb", "Nb", "Nb", "Pb", "Nb", "Nb", "Pb", "Pb", "Nb", "Nb", "Nb", "Nb", "Nb", "Nb"], "cartesian_positions_angstrom": [[-5.224, 2.835, -15.148], [-1.447, 6.395, -15.185], [-2.399, 1.995, -14.997], [-6.18, 5.556, -14.995], [-4.268, 0.112, -14.992], [-0.495, 3.673, -14.99], [-7.113, 1.054, -13.607], [-3.334, 4.612, -13.606], [-4.302, 1.992, -12.541], [-0.539, 5.558, -12.549], [-2.359, 0.091, -12.536], [-6.15, 3.656, -12.527], [-1.452, 2.831, -12.004], [-5.229, 6.392, -12.006], [-1.255, 5.014, -9.074], [-2.517, 6.55, -9.076], [-5.04, 2.99, -9.065], [-1.252, 1.458, -9.065], [-7.545, 2.983, -9.062], [-0.004, 6.549, -9.08], [-6.282, 1.456, -9.068], [-3.781, 1.464, -9.068], [-2.527, 2.988, -9.067], [-6.296, 5.025, -9.069], [-3.773, 5.023, -9.07], [-5.028, 6.535, -9.055], [-2.516, 0.017, -8.153], [-1.259, 4.427, -8.151], [0.004, 3.58, -8.148], [-7.556, 0.014, -8.156], [-1.259, 0.864, -8.149], [-5.037, 3.581, -8.144], [-3.78, 4.432, -8.151], [-6.294, 4.432, -8.151], [-6.296, 0.866, -8.147], [-3.773, 0.869, -8.15], [-2.522, 3.578, -8.149], [-5.032, 0.018, -8.147], [-2.518, 6.229, -6.924], [-1.258, 1.776, -6.921], [-1.261, 5.345, -6.925], [-6.296, 5.343, -6.924], [-3.777, 5.347, -6.924], [-0.0, 6.226, -6.924], [-3.775, 1.784, -6.925], [-6.293, 1.783, -6.922], [-5.035, 2.666, -6.919], [-7.554, 2.663, -6.922], [-2.514, 2.664, -6.923], [-5.038, 6.228, -6.919], [-7.552, 7.119, -5.664], [-2.521, -0.001, -5.661], [-1.259, 0.885, -5.658], [-3.779, 0.892, -5.663], [-7.555, 3.558, -5.663], [-6.295, 0.892, -5.659], [-1.26, 4.451, -5.663], [-6.296, 4.451, -5.664], [-5.036, 3.562, -5.662], [-3.779, 4.454, -5.663], [-2.52, 3.56, -5.666], [-5.037, 0.001, -5.659], [0.0, 6.232, -4.404], [-2.516, 6.231, -4.401], [-0.004, 2.673, -4.402], [-2.52, 2.672, -4.405], [-5.034, 6.233, -4.403], [-6.297, 1.785, -4.402], [-1.26, 1.78, -4.403], [-5.036, 2.673, -4.406], [-6.293, 5.342, -4.404], [-3.779, 1.781, -4.402], [-3.776, 5.342, -4.403], [-1.258, 5.341, -4.404], [0.0, 0.0, -3.147], [-1.259, 4.451, -3.147], [0.0, 3.561, -3.147], [-1.259, 0.89, -3.147], [-5.036, 0.0, -3.147], [-6.294, 4.451, -3.147], [-5.036, 3.561, -3.147], [-6.294, 0.89, -3.147], [-2.518, 0.0, -3.147], [-3.777, 4.451, -3.147], [-2.518, 3.561, -3.147], [-3.777, 0.89, -3.147], [-6.294, 1.78, -1.888], [0.0, 6.231, -1.888], [-6.294, 5.341, -1.888], [0.0, 2.67, -1.888], [-3.777, 1.78, -1.888], [-5.036, 6.231, -1.888], [-3.777, 5.341, -1.888], [-5.036, 2.67, -1.888], [-1.259, 1.78, -1.888], [-2.518, 6.231, -1.888], [-1.259, 5.341, -1.888], [-2.518, 2.67, -1.888], [-5.036, 3.561, -0.629], [-6.294, 0.89, -0.629], [-5.036, 0.0, -0.629], [-6.294, 4.451, -0.629], [-2.518, 3.561, -0.629], [-3.777, 0.89, -0.629], [-2.518, 0.0, -0.629], [-3.777, 4.451, -0.629], [0.0, 3.561, -0.629], [-1.259, 0.89, -0.629], [0.0, 0.0, -0.629], [-1.259, 4.451, -0.629], [-3.777, 5.341, 0.629], [-5.036, 2.67, 0.629], [-3.777, 1.78, 0.629], [-5.036, 6.231, 0.629], [-1.259, 5.341, 0.629], [-2.518, 2.67, 0.629], [-1.259, 1.78, 0.629], [-2.518, 6.231, 0.629], [-6.294, 5.341, 0.629], [-7.553, 2.67, 0.629], [-6.294, 1.78, 0.629], [-7.553, 6.231, 0.629], [-2.518, 0.0, 1.888], [-3.777, 4.451, 1.888], [-2.518, 3.561, 1.888], [-3.777, 0.89, 1.888], [0.0, 0.0, 1.888], [-1.259, 4.451, 1.888], [0.0, 3.561, 1.888], [-1.259, 0.89, 1.888], [-5.036, 0.0, 1.888], [-6.294, 4.451, 1.888], [-5.036, 3.561, 1.888], [-6.294, 0.89, 1.888], [-1.259, 1.78, 3.147], [-2.518, 6.231, 3.147], [-1.259, 5.341, 3.147], [-2.518, 2.67, 3.147], [-6.294, 1.78, 3.147], [-7.553, 6.231, 3.147], [-6.294, 5.341, 3.147], [-7.553, 2.67, 3.147], [-3.777, 1.78, 3.147], [-5.036, 6.231, 3.147], [-3.777, 5.341, 3.147], [-5.036, 2.67, 3.147], [-6.296, 4.449, 4.402], [-7.556, 3.56, 4.404], [-5.038, -0.002, 4.404], [-3.778, 0.889, 4.403], [-2.521, 3.56, 4.404], [-3.78, 4.452, 4.405], [-6.295, 0.89, 4.405], [-5.037, 3.559, 4.405], [-1.262, 0.89, 4.403], [-7.555, 0.001, 4.402], [-1.262, 4.45, 4.404], [-2.519, -0.003, 4.405], [-3.782, 5.341, 5.667], [-7.554, 6.231, 5.662], [-6.295, 5.339, 5.661], [-2.516, 2.669, 5.662], [-3.776, 1.781, 5.662], [-2.52, 6.229, 5.663], [-5.04, 6.233, 5.665], [-6.294, 1.782, 5.663], [-5.035, 2.671, 5.664], [-1.258, 1.779, 5.662], [0.0, 2.672, 5.665], [-1.261, 5.341, 5.661], [-6.296, 4.448, 6.925], [-7.552, 7.121, 6.924], [-3.779, 4.448, 6.927], [-2.521, 3.562, 6.922], [-5.034, 0.002, 6.927], [-2.518, 7.122, 6.923], [-6.294, 0.885, 6.922], [-5.038, 3.565, 6.923], [-1.262, 4.446, 6.919], [-3.776, 0.884, 6.92], [-1.258, 0.883, 6.921], [-7.556, 3.564, 6.925], [-1.256, 5.359, 8.146], [-5.037, 2.648, 8.145], [-6.292, 5.362, 8.153], [-2.52, 2.648, 8.148], [-3.774, 5.362, 8.157], [-7.55, 6.208, 8.149], [-5.034, 6.212, 8.156], [-2.514, 6.212, 8.153], [0.004, 2.653, 8.154], [-3.778, 1.798, 8.148], [-6.295, 1.797, 8.152], [-1.257, 1.803, 8.145], [-1.254, 4.755, 9.055], [-7.544, 6.804, 9.064], [-6.29, 4.763, 9.067], [-5.03, 6.808, 9.071], [-2.514, 3.241, 9.064], [-5.037, 3.244, 9.061], [-3.776, 4.77, 9.075], [0.004, 3.241, 9.075], [-6.298, 1.196, 9.062], [-2.516, 6.8, 9.074], [-1.257, 1.202, 9.058], [-3.778, 1.2, 9.062], [-1.874, 4.636, 12.27], [-5.654, 1.064, 12.317], [-4.6, 3.765, 12.787], [-6.694, 5.472, 12.786], [-7.397, 2.986, 13.724], [-3.913, 6.263, 13.727], [-1.874, 1.06, 14.901], [-2.831, 3.775, 15.176], [-0.912, 5.468, 15.176], [-4.708, 1.895, 15.191], [-6.593, 0.223, 15.198], [-5.649, 4.618, 15.37], [-7.582, 2.808, 16.52], [-3.725, 6.437, 16.524], [-5.651, 1.062, 17.957], [-1.874, 4.622, 17.941], [-6.632, 5.482, 17.962], [-2.806, 1.89, 17.858], [-4.67, 3.763, 17.964], [-0.943, 0.235, 17.86], [-7.537, 2.852, 19.284], [-3.764, 6.398, 19.285]]}, "structure_relaxed_in_r2scan": {"lattice_angstrom": [[0.0, 7.121, 0.0], [-7.553, 0.0, 0.0], [-0.443, 1.769, 35.618]], "species": ["Pb", "Pb", "Nb", "Nb", "Nb", "Nb", "Nb", "Nb", "Nb", "Nb", "Nb", "Nb", "Pb", "Pb", "H", "H", "H", "H", "H", "H", "H", "H", "H", "H", "H", "H", "C", "C", "C", "C", "C", "C", "C", "C", "C", "C", "C", "C", "C", "C", "C", "C", "C", "C", "C", "C", "C", "C", "C", "C", "C", "C", "C", "C", "C", "C", "C", "C", "C", "C", "C", "C", "C", "C", "C", "C", "C", "C", "C", "C", "C", "C", "C", "C", "C", "C", "C", "C", "C", "C", "C", "C", "C", "C", "C", "C", "C", "C", "C", "C", "C", "C", "C", "C", "C", "C", "C", "C", "C", "C", "C", "C", "C", "C", "C", "C", "C", "C", "C", "C", "C", "C", "C", "C", "C", "C", "C", "C", "C", "C", "C", "C", "C", "C", "C", "C", "C", "C", "C", "C", "C", "C", "C", "C", "C", "C", "C", "C", "C", "C", "C", "C", "C", "C", "C", "C", "C", "C", "C", "C", "C", "C", "C", "C", "C", "C", "C", "C", "C", "C", "C", "C", "C", "C", "C", "C", "C", "C", "C", "C", "C", "C", "C", "C", "C", "C", "C", "C", "C", "C", "C", "C", "C", "C", "C", "C", "C", "C", "C", "C", "C", "C", "C", "C", "H", "H", "H", "H", "H", "H", "H", "H", "H", "H", "H", "H", "Pb", "Pb", "Nb", "Nb", "Nb", "Nb", "Pb", "Nb", "Nb", "Nb", "Nb", "Pb", "Nb", "Nb", "Pb", "Pb", "Nb", "Nb", "Nb", "Nb", "Nb", "Nb"], "cartesian_positions_angstrom": [[-5.224, 2.844, -15.127], [-1.446, 6.404, -15.177], [-2.414, 2.015, -14.972], [-6.182, 5.591, -15.01], [-4.261, 0.098, -14.96], [-0.477, 3.675, -14.926], [-7.107, 1.056, -13.58], [-3.337, 4.608, -13.577], [-4.305, 1.993, -12.522], [-0.543, 5.552, -12.54], [-2.369, 0.098, -12.535], [-6.156, 3.658, -12.515], [-1.454, 2.825, -12.018], [-5.233, 6.388, -12.042], [-1.26, 5.018, -9.081], [-2.529, 6.55, -9.082], [-5.038, 2.984, -9.086], [-1.256, 1.456, -9.081], [-7.555, 2.978, -9.072], [0.007, 6.547, -9.08], [-6.289, 1.457, -9.085], [-3.783, 1.464, -9.083], [-2.521, 2.983, -9.078], [-6.294, 5.018, -9.086], [-3.775, 5.017, -9.085], [-5.036, 6.53, -9.069], [-2.52, 0.018, -8.159], [-1.26, 4.426, -8.16], [0.001, 3.578, -8.158], [-7.552, 0.016, -8.159], [-1.258, 0.869, -8.159], [-5.037, 3.575, -8.165], [-3.779, 4.431, -8.164], [-6.292, 4.432, -8.162], [-6.294, 0.87, -8.164], [-3.78, 0.869, -8.162], [-2.522, 3.577, -8.161], [-5.038, 0.015, -8.16], [-2.519, 6.229, -6.929], [-1.26, 1.778, -6.924], [-1.26, 5.341, -6.928], [-6.295, 5.338, -6.927], [-3.777, 5.342, -6.931], [0.0, 6.227, -6.928], [-3.774, 1.783, -6.931], [-6.293, 1.782, -6.932], [-5.034, 2.667, -6.93], [-7.554, 2.664, -6.928], [-2.516, 2.668, -6.928], [-5.038, 6.227, -6.929], [-7.551, 7.121, -5.667], [-2.518, 0.0, -5.668], [-1.258, 0.887, -5.664], [-3.777, 0.891, -5.667], [-7.551, 3.558, -5.666], [-6.293, 0.89, -5.669], [-1.258, 4.448, -5.665], [-6.294, 4.45, -5.663], [-5.034, 3.56, -5.667], [-3.776, 4.451, -5.667], [-2.517, 3.559, -5.664], [-5.034, -0.002, -5.667], [-0.0, 6.23, -4.412], [-2.515, 6.232, -4.412], [-0.0, 2.669, -4.409], [-2.518, 2.666, -4.409], [-5.033, 6.229, -4.409], [-6.294, 1.779, -4.412], [-1.257, 1.778, -4.411], [-5.036, 2.67, -4.412], [-6.293, 5.342, -4.41], [-3.778, 1.78, -4.411], [-3.772, 5.341, -4.41], [-1.258, 5.34, -4.41], [0.0, 0.0, -3.147], [-1.259, 4.451, -3.147], [0.0, 3.561, -3.147], [-1.259, 0.89, -3.147], [-5.036, 0.0, -3.147], [-6.294, 4.451, -3.147], [-5.036, 3.561, -3.147], [-6.294, 0.89, -3.147], [-2.518, 0.0, -3.147], [-3.777, 4.451, -3.147], [-2.518, 3.561, -3.147], [-3.777, 0.89, -3.147], [-6.294, 1.78, -1.888], [0.0, 6.231, -1.888], [-6.294, 5.341, -1.888], [0.0, 2.67, -1.888], [-3.777, 1.78, -1.888], [-5.036, 6.231, -1.888], [-3.777, 5.341, -1.888], [-5.036, 2.67, -1.888], [-1.259, 1.78, -1.888], [-2.518, 6.231, -1.888], [-1.259, 5.341, -1.888], [-2.518, 2.67, -1.888], [-5.036, 3.561, -0.629], [-6.294, 0.89, -0.629], [-5.036, 0.0, -0.629], [-6.294, 4.451, -0.629], [-2.518, 3.561, -0.629], [-3.777, 0.89, -0.629], [-2.518, 0.0, -0.629], [-3.777, 4.451, -0.629], [0.0, 3.561, -0.629], [-1.259, 0.89, -0.629], [0.0, 0.0, -0.629], [-1.259, 4.451, -0.629], [-3.777, 5.341, 0.629], [-5.036, 2.67, 0.629], [-3.777, 1.78, 0.629], [-5.036, 6.231, 0.629], [-1.259, 5.341, 0.629], [-2.518, 2.67, 0.629], [-1.259, 1.78, 0.629], [-2.518, 6.231, 0.629], [-6.294, 5.341, 0.629], [-7.553, 2.67, 0.629], [-6.294, 1.78, 0.629], [-7.553, 6.231, 0.629], [-2.518, 0.0, 1.888], [-3.777, 4.451, 1.888], [-2.518, 3.561, 1.888], [-3.777, 0.89, 1.888], [0.0, 0.0, 1.888], [-1.259, 4.451, 1.888], [0.0, 3.561, 1.888], [-1.259, 0.89, 1.888], [-5.036, 0.0, 1.888], [-6.294, 4.451, 1.888], [-5.036, 3.561, 1.888], [-6.294, 0.89, 1.888], [-1.259, 1.78, 3.147], [-2.518, 6.231, 3.147], [-1.259, 5.341, 3.147], [-2.518, 2.67, 3.147], [-6.294, 1.78, 3.147], [-7.553, 6.231, 3.147], [-6.294, 5.341, 3.147], [-7.553, 2.67, 3.147], [-3.777, 1.78, 3.147], [-5.036, 6.231, 3.147], [-3.777, 5.341, 3.147], [-5.036, 2.67, 3.147], [-6.292, 4.451, 4.41], [-7.55, 3.562, 4.41], [-5.033, 0.001, 4.408], [-3.776, 0.891, 4.411], [-2.516, 3.562, 4.409], [-3.776, 4.449, 4.41], [-6.291, 0.891, 4.41], [-5.036, 3.56, 4.411], [-1.259, 0.891, 4.411], [-7.552, 0.004, 4.409], [-1.257, 4.45, 4.409], [-2.518, 0.002, 4.41], [-3.775, 5.34, 5.666], [-7.551, 6.231, 5.663], [-6.291, 5.342, 5.666], [-2.518, 2.67, 5.665], [-3.776, 1.779, 5.667], [-2.516, 6.23, 5.666], [-5.033, 6.234, 5.665], [-6.293, 1.781, 5.664], [-5.034, 2.67, 5.666], [-1.259, 1.779, 5.668], [-0.0, 2.669, 5.666], [-1.256, 5.339, 5.664], [-6.296, 4.45, 6.928], [-7.551, 7.119, 6.928], [-3.776, 4.451, 6.931], [-2.518, 3.562, 6.928], [-5.035, 0.005, 6.929], [-2.517, 7.121, 6.93], [-6.297, 0.89, 6.927], [-5.035, 3.561, 6.929], [-1.26, 4.452, 6.928], [-3.774, 0.891, 6.93], [-1.257, 0.887, 6.932], [-7.555, 3.562, 6.928], [-1.262, 5.36, 8.161], [-5.035, 2.651, 8.162], [-6.295, 5.362, 8.161], [-2.518, 2.652, 8.164], [-3.777, 5.361, 8.164], [-7.556, 6.213, 8.163], [-5.036, 6.212, 8.162], [-2.519, 6.214, 8.167], [0.002, 2.651, 8.16], [-3.778, 1.797, 8.164], [-6.294, 1.797, 8.16], [-1.258, 1.801, 8.164], [-1.264, 4.766, 9.078], [-7.552, 6.81, 9.078], [-6.296, 4.766, 9.08], [-5.037, 6.806, 9.078], [-2.516, 3.247, 9.082], [-5.035, 3.248, 9.078], [-3.779, 4.777, 9.088], [0.003, 3.237, 9.079], [-6.3, 1.204, 9.076], [-2.518, 6.807, 9.082], [-1.257, 1.209, 9.081], [-3.777, 1.205, 9.081], [-1.883, 4.622, 12.336], [-5.662, 1.058, 12.176], [-4.648, 3.688, 12.712], [-6.666, 5.547, 12.712], [-7.378, 2.96, 13.628], [-3.938, 6.283, 13.631], [-1.88, 1.06, 14.88], [-2.868, 3.79, 15.164], [-0.891, 5.451, 15.161], [-4.693, 1.903, 15.038], [-6.62, 0.215, 15.044], [-5.656, 4.619, 15.289], [-7.605, 2.826, 16.404], [-3.709, 6.417, 16.404], [-5.652, 1.066, 17.836], [-1.875, 4.626, 17.916], [-6.641, 5.467, 17.864], [-2.829, 1.889, 17.762], [-4.665, 3.782, 17.867], [-0.924, 0.239, 17.765], [-7.536, 2.834, 19.189], [-3.791, 6.396, 19.189]]}}, {"contact_face": "(100)", "contact_strains_percent": [-0.2, -5.9], "area_angstrom2": 53.8, "formula": "C156H24Nb28Pb10", "electron_barrier_eV": 4.91, "hole_barrier_eV": 0.39, "interface_energy_J_per_m2": 0.6, "k_mesh": [6, 4, 1], "largest_force_eV_per_angstrom": 0.154, "relaxation_settled": true, "thickest_mixed_layer_angstrom": 0.0, "contact_atoms": 38, "contact_atoms_over_3.6_angstrom_from_the_semiconductors": 38, "structure_from_the_learned_potential": {"lattice_angstrom": [[5.035, 0.0, 0.0], [0.0, 10.682, 0.0], [1.923, -2.428, 34.616]], "species": ["Pb", "Pb", "Nb", "Nb", "Nb", "Nb", "Nb", "Nb", "Nb", "Nb", "Nb", "Nb", "Pb", "Pb", "H", "H", "H", "H", "H", "H", "H", "H", "H", "H", "H", "H", "C", "C", "C", "C", "C", "C", "C", "C", "C", "C", "C", "C", "C", "C", "C", "C", "C", "C", "C", "C", "C", "C", "C", "C", "C", "C", "C", "C", "C", "C", "C", "C", "C", "C", "C", "C", "C", "C", "C", "C", "C", "C", "C", "C", "C", "C", "C", "C", "C", "C", "C", "C", "C", "C", "C", "C", "C", "C", "C", "C", "C", "C", "C", "C", "C", "C", "C", "C", "C", "C", "C", "C", "C", "C", "C", "C", "C", "C", "C", "C", "C", "C", "C", "C", "C", "C", "C", "C", "C", "C", "C", "C", "C", "C", "C", "C", "C", "C", "C", "C", "C", "C", "C", "C", "C", "C", "C", "C", "C", "C", "C", "C", "C", "C", "C", "C", "C", "C", "C", "C", "C", "C", "C", "C", "C", "C", "C", "C", "C", "C", "C", "C", "C", "C", "C", "C", "C", "C", "C", "C", "C", "C", "C", "C", "C", "C", "C", "C", "C", "C", "C", "C", "C", "C", "C", "C", "H", "H", "H", "H", "H", "H", "H", "H", "H", "H", "H", "H", "Pb", "Pb", "Nb", "Nb", "Nb", "Nb", "Nb", "Nb", "Nb", "Nb", "Nb", "Nb", "Pb", "Pb", "Nb", "Nb", "Nb", "Nb", "Nb", "Nb", "Pb", "Pb", "Nb", "Nb"], "cartesian_positions_angstrom": [[1.3, 2.036, -13.996], [1.299, 7.374, -13.994], [2.573, 4.706, -13.832], [2.573, 10.047, -13.836], [5.063, 10.046, -13.833], [5.063, 4.705, -13.829], [3.818, 2.035, -12.415], [3.818, 7.375, -12.413], [1.298, 0.771, -11.383], [1.298, 3.303, -11.38], [1.298, 8.641, -11.378], [1.298, 6.114, -11.371], [3.814, 10.049, -10.823], [3.815, 4.708, -10.813], [2.518, 6.8, -7.814], [5.041, 6.809, -7.812], [1.266, 1.209, -7.812], [1.257, 8.314, -7.816], [2.515, 3.256, -7.81], [3.771, 8.32, -7.806], [5.034, 3.252, -7.804], [1.255, 4.76, -7.809], [2.518, 10.37, -7.8], [3.775, 1.205, -7.807], [5.032, 10.36, -7.8], [3.777, 4.761, -7.798], [2.517, 6.211, -6.892], [5.038, 6.212, -6.894], [3.769, 8.917, -6.891], [1.26, 1.802, -6.892], [1.257, 8.913, -6.9], [2.516, 2.659, -6.894], [3.773, 1.801, -6.892], [2.512, 9.771, -6.888], [5.034, 2.652, -6.89], [5.032, 9.765, -6.885], [1.26, 5.356, -6.893], [3.777, 5.362, -6.887], [5.031, 3.564, -5.662], [3.776, 8.008, -5.662], [1.257, 8.007, -5.666], [2.516, 7.123, -5.664], [5.035, 7.124, -5.666], [5.032, 10.686, -5.664], [1.256, 4.449, -5.661], [2.517, 3.565, -5.662], [1.256, 0.89, -5.663], [2.515, 0.006, -5.665], [3.774, 0.892, -5.662], [3.774, 4.451, -5.66], [1.257, 1.781, -4.404], [5.037, 6.232, -4.407], [1.258, 8.899, -4.405], [3.775, 1.78, -4.403], [3.777, 5.343, -4.403], [5.033, 2.671, -4.403], [3.776, 8.9, -4.402], [2.517, 6.232, -4.403], [2.517, 9.793, -4.407], [5.035, 9.793, -4.406], [2.517, 2.67, -4.404], [1.259, 5.341, -4.401], [0.0, 7.121, -3.147], [3.777, 4.451, -3.147], [0.0, 0.0, -3.147], [3.777, 8.011, -3.147], [0.0, 3.561, -3.147], [3.777, 0.89, -3.147], [2.518, 7.121, -3.147], [1.259, 4.451, -3.147], [2.518, 0.0, -3.147], [1.259, 8.011, -3.147], [2.518, 3.561, -3.147], [1.259, 0.89, -3.147], [1.259, 8.902, -1.888], [0.0, 6.231, -1.888], [1.259, 1.78, -1.888], [0.0, 9.792, -1.888], [1.259, 5.341, -1.888], [0.0, 2.67, -1.888], [3.777, 8.902, -1.888], [2.518, 6.231, -1.888], [3.777, 1.78, -1.888], [2.518, 9.792, -1.888], [3.777, 5.341, -1.888], [2.518, 2.67, -1.888], [2.518, 0.0, -0.629], [1.259, 8.011, -0.629], [2.518, 3.561, -0.629], [1.259, 0.89, -0.629], [2.518, 7.121, -0.629], [1.259, 4.451, -0.629], [0.0, 0.0, -0.629], [3.777, 8.011, -0.629], [0.0, 3.561, -0.629], [3.777, 0.89, -0.629], [0.0, 7.121, -0.629], [3.777, 4.451, -0.629], [3.777, 1.78, 0.629], [2.518, 9.792, 0.629], [3.777, 5.341, 0.629], [2.518, 2.67, 0.629], [3.777, 8.902, 0.629], [2.518, 6.231, 0.629], [1.259, 1.78, 0.629], [0.0, 9.792, 0.629], [1.259, 5.341, 0.629], [0.0, 2.67, 0.629], [1.259, 8.902, 0.629], [0.0, 6.231, 0.629], [0.0, 3.561, 1.888], [3.777, 0.89, 1.888], [0.0, 7.121, 1.888], [3.777, 4.451, 1.888], [0.0, 0.0, 1.888], [3.777, 8.011, 1.888], [2.518, 3.561, 1.888], [1.259, 0.89, 1.888], [2.518, 7.121, 1.888], [1.259, 4.451, 1.888], [2.518, 0.0, 1.888], [1.259, 8.011, 1.888], [1.259, 5.341, 3.147], [0.0, 2.67, 3.147], [1.259, 8.902, 3.147], [0.0, 6.231, 3.147], [1.259, 1.78, 3.147], [0.0, 9.792, 3.147], [3.777, 5.341, 3.147], [2.518, 2.67, 3.147], [3.777, 8.902, 3.147], [2.518, 6.231, 3.147], [3.777, 1.78, 3.147], [2.518, 9.792, 3.147], [5.034, -0.002, 4.404], [-0.0, 3.556, 4.408], [0.002, 7.12, 4.403], [2.518, 7.122, 4.402], [2.515, -0.001, 4.404], [1.257, 0.89, 4.403], [2.517, 3.557, 4.407], [1.257, 4.45, 4.406], [3.778, 8.01, 4.402], [3.775, 0.889, 4.403], [1.259, 8.012, 4.403], [3.777, 4.449, 4.406], [-0.003, 2.667, 5.665], [2.518, 9.79, 5.661], [1.257, 1.777, 5.662], [2.519, 6.232, 5.659], [-0.001, 6.23, 5.658], [3.776, 8.899, 5.659], [2.517, 2.669, 5.666], [1.259, 5.342, 5.664], [3.776, 5.34, 5.665], [-0.002, 9.79, 5.661], [3.775, 1.775, 5.663], [1.258, 8.902, 5.66], [1.258, 0.887, 6.923], [1.256, 8.011, 6.919], [2.516, 3.566, 6.922], [1.257, 4.45, 6.922], [3.777, 4.447, 6.924], [3.779, 0.886, 6.924], [-0.0, 3.564, 6.921], [0.001, 0.001, 6.918], [5.034, 7.123, 6.918], [2.514, 7.124, 6.92], [2.519, 0.002, 6.92], [3.775, 8.009, 6.919], [1.258, 8.926, 8.145], [2.518, 2.65, 8.149], [-0.0, 2.649, 8.145], [1.258, 1.798, 8.149], [3.779, 1.796, 8.153], [3.774, 5.359, 8.153], [-0.003, 6.213, 8.149], [1.256, 5.361, 8.151], [0.0, 9.779, 8.154], [2.515, 6.214, 8.152], [3.776, 8.922, 8.148], [2.516, 9.778, 8.154], [1.253, 8.334, 9.062], [-0.001, 3.252, 9.056], [1.257, 1.205, 9.066], [0.001, 6.812, 9.062], [3.788, 1.197, 9.068], [1.253, 4.766, 9.067], [2.512, 3.246, 9.066], [3.779, 8.328, 9.066], [2.512, 6.808, 9.07], [3.774, 4.765, 9.071], [0.005, 10.377, 9.069], [2.519, 10.372, 9.072], [0.705, 7.622, 12.129], [0.707, 2.281, 12.142], [3.223, 6.21, 12.691], [3.222, 9.034, 12.69], [3.225, 3.689, 12.692], [3.223, 0.873, 12.694], [0.708, 4.952, 13.73], [0.708, 10.292, 13.73], [1.951, 7.617, 15.142], [4.498, 7.618, 15.147], [4.498, 2.278, 15.153], [1.952, 2.276, 15.149], [3.226, 4.946, 15.308], [3.226, 10.288, 15.308], [0.708, 4.952, 16.637], [0.708, 10.294, 16.637], [3.224, 3.656, 17.966], [3.224, 8.997, 17.964], [3.222, 6.246, 17.965], [3.222, 0.906, 17.965], [0.705, 2.282, 17.968], [0.705, 7.622, 17.964], [0.705, 4.955, 19.291], [0.705, 10.294, 19.29]]}, "structure_relaxed_in_r2scan": {"lattice_angstrom": [[5.035, 0.0, 0.0], [0.0, 10.682, 0.0], [1.924, -2.426, 34.483]], "species": ["Pb", "Pb", "Nb", "Nb", "Nb", "Nb", "Nb", "Nb", "Nb", "Nb", "Nb", "Nb", "Pb", "Pb", "H", "H", "H", "H", "H", "H", "H", "H", "H", "H", "H", "H", "C", "C", "C", "C", "C", "C", "C", "C", "C", "C", "C", "C", "C", "C", "C", "C", "C", "C", "C", "C", "C", "C", "C", "C", "C", "C", "C", "C", "C", "C", "C", "C", "C", "C", "C", "C", "C", "C", "C", "C", "C", "C", "C", "C", "C", "C", "C", "C", "C", "C", "C", "C", "C", "C", "C", "C", "C", "C", "C", "C", "C", "C", "C", "C", "C", "C", "C", "C", "C", "C", "C", "C", "C", "C", "C", "C", "C", "C", "C", "C", "C", "C", "C", "C", "C", "C", "C", "C", "C", "C", "C", "C", "C", "C", "C", "C", "C", "C", "C", "C", "C", "C", "C", "C", "C", "C", "C", "C", "C", "C", "C", "C", "C", "C", "C", "C", "C", "C", "C", "C", "C", "C", "C", "C", "C", "C", "C", "C", "C", "C", "C", "C", "C", "C", "C", "C", "C", "C", "C", "C", "C", "C", "C", "C", "C", "C", "C", "C", "C", "C", "C", "C", "C", "C", "C", "C", "H", "H", "H", "H", "H", "H", "H", "H", "H", "H", "H", "H", "Pb", "Pb", "Nb", "Nb", "Nb", "Nb", "Nb", "Nb", "Nb", "Nb", "Nb", "Nb", "Pb", "Pb", "Nb", "Nb", "Nb", "Nb", "Nb", "Nb", "Pb", "Pb", "Nb", "Nb"], "cartesian_positions_angstrom": [[1.3, 2.035, -13.925], [1.3, 7.376, -13.925], [2.578, 4.705, -13.786], [2.578, 10.046, -13.784], [5.058, 10.046, -13.782], [5.058, 4.705, -13.784], [3.817, 2.034, -12.333], [3.817, 7.376, -12.334], [1.298, 0.778, -11.317], [1.298, 3.293, -11.319], [1.298, 8.629, -11.315], [1.298, 6.124, -11.314], [3.816, 10.044, -10.81], [3.816, 4.706, -10.814], [2.521, 6.805, -7.821], [5.032, 6.803, -7.821], [1.259, 1.206, -7.82], [1.259, 8.33, -7.823], [2.519, 3.244, -7.82], [3.777, 8.329, -7.818], [5.034, 3.242, -7.819], [1.26, 4.768, -7.819], [2.517, 10.366, -7.814], [3.776, 1.209, -7.819], [5.036, 10.367, -7.812], [3.776, 4.765, -7.811], [2.518, 6.214, -6.902], [5.035, 6.213, -6.9], [3.777, 8.92, -6.9], [1.259, 1.798, -6.899], [1.259, 8.92, -6.901], [2.518, 2.652, -6.9], [3.776, 1.798, -6.9], [2.518, 9.773, -6.897], [5.036, 2.652, -6.899], [5.036, 9.773, -6.896], [1.259, 5.361, -6.9], [3.776, 5.36, -6.896], [5.035, 3.564, -5.668], [3.776, 8.009, -5.668], [1.259, 8.009, -5.67], [2.518, 7.125, -5.67], [5.035, 7.125, -5.67], [5.035, 10.684, -5.667], [1.258, 4.448, -5.67], [2.518, 3.564, -5.669], [1.258, 0.887, -5.668], [2.518, 0.003, -5.667], [3.777, 0.887, -5.667], [3.777, 4.448, -5.668], [1.259, 1.78, -4.406], [5.035, 6.232, -4.407], [1.259, 8.901, -4.406], [3.776, 1.78, -4.406], [3.776, 5.34, -4.406], [5.036, 2.672, -4.406], [3.776, 8.901, -4.406], [2.518, 6.233, -4.407], [2.517, 9.793, -4.406], [5.036, 9.792, -4.405], [2.517, 2.673, -4.407], [1.259, 5.34, -4.407], [0.0, 7.121, -3.147], [3.777, 4.451, -3.147], [0.0, 0.0, -3.147], [3.777, 8.011, -3.147], [0.0, 3.561, -3.147], [3.777, 0.89, -3.147], [2.518, 7.121, -3.147], [1.259, 4.451, -3.147], [2.518, 0.0, -3.147], [1.259, 8.011, -3.147], [2.518, 3.561, -3.147], [1.259, 0.89, -3.147], [1.259, 8.902, -1.888], [0.0, 6.231, -1.888], [1.259, 1.78, -1.888], [0.0, 9.792, -1.888], [1.259, 5.341, -1.888], [0.0, 2.67, -1.888], [3.777, 8.902, -1.888], [2.518, 6.231, -1.888], [3.777, 1.78, -1.888], [2.518, 9.792, -1.888], [3.777, 5.341, -1.888], [2.518, 2.67, -1.888], [2.518, 0.0, -0.629], [1.259, 8.011, -0.629], [2.518, 3.561, -0.629], [1.259, 0.89, -0.629], [2.518, 7.121, -0.629], [1.259, 4.451, -0.629], [0.0, 0.0, -0.629], [3.777, 8.011, -0.629], [0.0, 3.561, -0.629], [3.777, 0.89, -0.629], [0.0, 7.121, -0.629], [3.777, 4.451, -0.629], [3.777, 1.78, 0.629], [2.518, 9.792, 0.629], [3.777, 5.341, 0.629], [2.518, 2.67, 0.629], [3.777, 8.902, 0.629], [2.518, 6.231, 0.629], [1.259, 1.78, 0.629], [0.0, 9.792, 0.629], [1.259, 5.341, 0.629], [0.0, 2.67, 0.629], [1.259, 8.902, 0.629], [0.0, 6.231, 0.629], [0.0, 3.561, 1.888], [3.777, 0.89, 1.888], [0.0, 7.121, 1.888], [3.777, 4.451, 1.888], [0.0, 0.0, 1.888], [3.777, 8.011, 1.888], [2.518, 3.561, 1.888], [1.259, 0.89, 1.888], [2.518, 7.121, 1.888], [1.259, 4.451, 1.888], [2.518, 0.0, 1.888], [1.259, 8.011, 1.888], [1.259, 5.341, 3.147], [0.0, 2.67, 3.147], [1.259, 8.902, 3.147], [0.0, 6.231, 3.147], [1.259, 1.78, 3.147], [0.0, 9.792, 3.147], [3.777, 5.341, 3.147], [2.518, 2.67, 3.147], [3.777, 8.902, 3.147], [2.518, 6.231, 3.147], [3.777, 1.78, 3.147], [2.518, 9.792, 3.147], [5.035, -0.002, 4.408], [0.0, 3.56, 4.407], [0.001, 7.122, 4.406], [2.518, 7.122, 4.406], [2.517, -0.001, 4.407], [1.258, 0.89, 4.406], [2.518, 3.56, 4.407], [1.259, 4.452, 4.407], [3.777, 8.013, 4.407], [3.776, 0.889, 4.406], [1.259, 8.013, 4.407], [3.776, 4.451, 4.406], [-0.0, 2.67, 5.665], [2.518, 9.792, 5.667], [1.259, 1.779, 5.664], [2.518, 6.233, 5.665], [-0.0, 6.232, 5.665], [3.777, 8.9, 5.667], [2.518, 2.67, 5.666], [1.259, 5.341, 5.666], [3.776, 5.341, 5.665], [-0.0, 9.792, 5.667], [3.776, 1.778, 5.665], [1.259, 8.901, 5.667], [1.26, 0.886, 6.926], [1.258, 8.008, 6.928], [2.518, 3.565, 6.926], [1.259, 4.449, 6.928], [3.777, 4.448, 6.927], [3.777, 0.886, 6.927], [0.0, 3.564, 6.925], [0.001, 0.002, 6.93], [5.035, 7.125, 6.926], [2.517, 7.124, 6.927], [2.518, 0.002, 6.929], [3.776, 8.008, 6.93], [1.259, 8.92, 8.158], [2.518, 2.648, 8.153], [0.0, 2.648, 8.153], [1.259, 1.795, 8.158], [3.777, 1.795, 8.159], [3.777, 5.365, 8.155], [-0.0, 6.218, 8.159], [1.259, 5.364, 8.156], [0.0, 9.773, 8.161], [2.518, 6.217, 8.161], [3.777, 8.92, 8.16], [2.518, 9.772, 8.16], [1.26, 8.326, 9.074], [0.001, 3.241, 9.07], [1.259, 1.2, 9.073], [-0.001, 6.811, 9.076], [3.777, 1.203, 9.078], [1.258, 4.775, 9.076], [2.518, 3.24, 9.072], [3.778, 8.326, 9.078], [2.517, 6.811, 9.079], [3.778, 4.774, 9.075], [0.001, 10.363, 9.08], [2.516, 10.363, 9.08], [0.705, 7.621, 12.143], [0.705, 2.28, 12.134], [3.223, 6.206, 12.648], [3.223, 9.037, 12.647], [3.222, 3.695, 12.649], [3.224, 0.866, 12.649], [0.706, 4.951, 13.665], [0.706, 10.292, 13.664], [1.946, 7.621, 15.115], [4.502, 7.621, 15.116], [4.502, 2.28, 15.115], [1.946, 2.28, 15.114], [3.224, 4.951, 15.259], [3.224, 10.291, 15.258], [0.706, 4.951, 16.577], [0.706, 10.291, 16.577], [3.226, 3.662, 17.909], [3.226, 9.003, 17.909], [3.226, 6.239, 17.909], [3.226, 0.898, 17.908], [0.708, 2.28, 17.908], [0.708, 7.622, 17.908], [0.706, 4.951, 19.242], [0.706, 10.292, 19.242]]}}], "notes_on_the_results": {"notes": ["at hole barriers under 0.59 eV the Fermi level is inside r²SCAN's own valence band, whose holes may hold the barrier up"]}, "run_times": ["structure search with the learned potential PET-MAD, 3 runs (146 to 228 atoms): 1,042 to 2,020 s each on 16 vCPUs (AMD EPYC).", "r²SCAN relaxation in our DFT code, 3 runs (146 to 228 atoms): 198 to 595 s each on 16 vCPUs (AMD EPYC, Intel Xeon).", "r²SCAN single point in our DFT code, 3 runs (146 to 228 atoms): 277 to 1,201 s each on 16 vCPUs (AMD EPYC, Intel Xeon)."]}